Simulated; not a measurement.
{"formula": "V5Cr4Fe", "space_group": "P4/mmm", "property": "magnetic ordering temperature, exchange couplings and magnons", "method": {"name": "r²SCAN linear response, with a classical Monte Carlo", "program": "The DFT code and UppASD 6.0.2"}, "notes": ["The spins are turned slightly, with all the electrons free to relax, and the energy is mapped on E = −Σ J e·e over pairs of unit vectors, so a positive J favours parallel spins.", "The Curie–Weiss temperature is much rougher than an ordering temperature, and can have the wrong sign where couplings compete.", "A coupling's neighbours are the number of such pairs that an atom of its first site has, on average.", "An element's sites are numbered as they come in the structure.", "The remaining notes are on the crystal's structure and ground state.", "r²SCAN puts the magnetic metals Cr, Fe and Co too low in energy beside many of their compounds, so one that has been made can seem unstable, most of all where that element is among its competing phases.", "r²SCAN can give a metal moments that are too large, or that the real one lacks, and can choose the wrong order."], "structure": {"cell": {"a": 2.947, "c": 14.618}, "sites": [["V", "1a", 0, 0, 0], ["V", "2g", 0, 0, 0.2003], ["V", "2g", 0, 0, 0.4005], ["Cr", "2h", 0.5, 0.5, 0.1007], ["Cr", "2h", 0.5, 0.5, 0.3024], ["Fe", "1d", 0.5, 0.5, 0.5]], "relaxed_in": "r²SCAN", "starting_structure": "a calculated one from the Open Quantum Materials Database"}, "values": {"curie_temperature_K": 1380, "mean_field_temperature_K": 2170, "curie_weiss_temperature_K": -3750, "model_keeps_the_order": true, "magnon_bandwidth_meV": 792, "spin_wave_stiffness_meV_Å2": 2350, "exchange_stiffness_pJ_per_m": 19, "mean_spins_with_what_they_induce_μB": {"V1": 1.13, "V2": 1.23, "V3": 1.5, "Cr1": 1.8, "Cr2": 1.79, "Fe": 1.97}, "chief_couplings": [{"pair": "V3–Cr2", "distance_Å": 2.53, "neighbours": 4, "spins": "opposed", "J_meV": -112.0}, {"pair": "V3–Fe", "distance_Å": 2.54, "neighbours": 4, "spins": "opposed", "J_meV": -82.4}, {"pair": "V2–Cr1", "distance_Å": 2.54, "neighbours": 4, "spins": "opposed", "J_meV": -78.4}, {"pair": "V1–Cr1", "distance_Å": 2.55, "neighbours": 8, "spins": "opposed", "J_meV": -66.9}, {"pair": "V2–Cr2", "distance_Å": 2.56, "neighbours": 4, "spins": "opposed", "J_meV": -79.7}, {"pair": "Cr2–Fe", "distance_Å": 2.89, "neighbours": 1, "spins": "parallel", "J_meV": -12.9}, {"pair": "V3–V3", "distance_Å": 2.95, "neighbours": 4, "spins": "parallel", "J_meV": -44.7}, {"pair": "V2–V3", "distance_Å": 2.93, "neighbours": 1, "spins": "parallel", "J_meV": -34.1}]}, "ground_state": {"method": "r²SCAN", "program": "dft", "energy_above_hull_meV_per_atom": 14, "magnetic_order": "ferrimagnetic"}, "notes_on_the_results": {"notes": ["In this calculation it is a metal.", "All of one atom's couplings add up to: V1 +314, V2 +398, V3 +562, Cr1 +526, Cr2 +620, Fe +620 meV. In such a sum each counts as positive where it favours this order. The model fades them out between 12 and 24 Å, and each sum is of the faded ones, though the chief couplings are given whole. Couplings that aren't listed change these sums markedly. In the model, parallel spins lie 759 meV per spin above this order, with the structure held.", "In the model this order is stable against every small turn, so no spiral, canting or other order lies lower.", "Near its ordering temperature its more weakly coupled spins have lost most of their order, which loosens the ties among the rest. So that temperature is from a second Monte Carlo, on a larger sample that is shaped for the stiffness left there. It is only an estimate, and may be the temperature at which the order spreads across one of that sample's layers. Couplings that oppose this order cancel 38% of those that favour it. The Monte Carlo's figure is sensitive to errors in that share. In a ferrimagnet the Curie–Weiss temperature describes only the susceptibility far above the transition, and says little about the transition itself.", "The magnons are from linear spin-wave theory without anisotropy. Their stiffness is the geometric mean of three principal values that run from 2000 to 2500 meV Å². The higher magnons would be broadened by the electrons' spin flips.", "The response is on a k-mesh of 784 points, with a smearing of 0.1 eV.", "A metal's distant couplings converge slowly. In our test on 142 metals of up to 16 atoms, by the force theorem, a k-mesh 1.5 times as fine, with the couplings faded out by 36 Å, changed the mean-field temperature by a median 1%. It changed those stiffnesses and magnon speeds that we would give as values by a median 3%, and one in ten by over 14%, and it reversed the order's stability against small turns in 9 of the metals."]}, "run_times": {"this_property": ["r²SCAN single point (10 atoms, 128 k-points, spin-polarised, light settings): 8 s on 4 vCPUs (AMD EPYC).", "r²SCAN single point with exchange couplings (10 atoms, 784 k-points, spin-polarised): 9.9 min on 16 vCPUs (Intel Xeon).", "UppASD, classical Heisenberg Monte Carlo temperature scan with the model's ground state and spin waves (10 spins and 22,996 couplings per cell, supercells of some thousands of spins): 38 min on 4 vCPUs (AMD EPYC).", "UppASD, classical Heisenberg Monte Carlo temperature scan on a larger sample (a supercell of some tens of thousands of spins): 98 min on 16 vCPUs (AMD EPYC).", "Together these used 31 vCPU-hours."]}}